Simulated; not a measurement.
{"fragment": "Ta(N(CH3)2)3", "formula": "TaC6H18N3", "face": "ε-TaN(10-11)", "about": "Part of a network of reactions for the thermal atomic layer deposition of TaN on itself. The slab was cut from the crystal at rev-vdW-DF2's lattice (a = 5.210, c = 2.913 Å), and is 9.2 Å thick, with its lowest 58% of atoms held and N outermost. In rev-vdW-DF2 it had the lowest surface energy of 12 endings with the film's own formula, of 4 low-index faces that aren't polar, each in its smallest cell. In rev-vdW-DF2's tests of this slab with Cl, CO and an adatom, a finer k-mesh than the energies' moved an energy of adsorption by up to 0.02 eV (0.7%), a wider cell (where the site was the same) by 0.006 eV (0.3%), and more held layers by 0.03 eV (1.1%), where the percentages are of those energies' mean size. Vibrations are taken on a rigid slab, so by the reduced mass the stretch of a bond to one of its N, other than H's, can be a quarter or more too low. The film is taken to be this form of the crystal, though it may grow in another, or be amorphous.", "method": "Plane-wave PAW DFT. rev-vdW-DF2 made the structures and vibrations, from starts that learned potentials proposed, and r²SCAN+rVV10, optB88-vdW and RPBE are single points on those structures. optB88-vdW is close kin to rev-vdW-DF2, so their agreement shows little, and RPBE has no dispersion, so it binds large fragments too weakly. A star marks what is adsorbed. Each fragment is alone in its cell on a clean face, where a film that grows is crowded and rough. Energies are electronic, with no zero-point energy unless they say so. The slab is Ta84N84, with its lowest 98 atoms held, in a cell of 1.96 nm² by 27.5 Å, with a dipole correction. Its k-mesh is 2×2 shifted for structures and 2×2 shifted for energies, which are extrapolated from a Gaussian smearing of 0.2 eV. Each energy had a search for lower electronic states. rev-vdW-DF2's also tested for a magnet, and the other methods have spin only where it found one. Free molecules and solids were relaxed in rev-vdW-DF2 too, in cells and meshes of their own, and each method has one cutoff for them and the slab. Atoms count as bonded within 1.22 times the sum of their covalent radii plus 0.1 Å, and hollows of different stacking aren't told apart. Wavenumbers are with the slab held still, so by the reduced mass the stretch of a bond to one of its atoms is too low, by up to about half where that atom is much the lighter.", "search": "The learned potential PET-MAD relaxed 112 starts, which were made by docking it at random sites. It then tried 96 changes to the lowest. Another learned potential relaxed 144 more starts. DFT relaxed 4 of the proposed structures.", "known_errors": ["Against 9 binding energies of H, O and small molecules on Ru, Rh and Ir, derived from measurements, the mean absolute error was 0.33 eV (29% of the mean size) in rev-vdW-DF2, 0.49 (43%) in r²SCAN+rVV10, 0.33 (29%) in optB88-vdW and 0.29 (25%) in RPBE. In rev-vdW-DF2, all of them were too strong. RPBE's error is mostly that of NH₃ and two alkanes, which it binds too weakly or not at all. In rev-vdW-DF2, 7 differences between them of over 0.2 eV (0.61 on average) were 25% off, and 100% had the right sign. So rev-vdW-DF2 missed our pass mark (0.2 eV and 25%, with differences under 50% off and 85% right in sign). Trends between faces are barely tested. No measured case had a halogen, a precursor or a large ligand, or was on Mo or a compound.", "In all 26 whole reactions that were checked against tabulated enthalpies (of metal halides, carbonyls and RuO₄), all four methods put the way from the gaseous precursor to the film too far uphill, by a mean 1.6 to 1.9 eV a molecule (47% to 57% of the mean size). Their spread doesn't show this error, and how it's shared among the steps is unknown.", "A random 75 early fragments were searched again, about three times as hard and from another seed. In rev-vdW-DF2 that found a state over 0.1 eV lower (3% of a mean formation energy) in 6 of them, by at most 0.8 eV. The larger ones among them had had about 50 to 65 starts on PET-MAD, where later ones have 112."], "first_starts_that_became_something_else_on_PET-MAD": {"Ta(N(CH3)2)2* + N(CH3)2*": 7}, "formation_energy_eV": {"reaction": "Ta(solid) + 6 CH4(g) + 3 NH3(g) → Ta(N(CH3)2)3* + 7.5 H2(g)", "rev-vdW-DF2": 1.69, "r²SCAN+rVV10": 2.07, "optB88-vdW": 1.26, "RPBE": 5.14, "range": "3.88 eV, 153% of their mean size (0.81 eV without RPBE)", "signs": "agree"}, "in_rev-vdW-DF2": {"bonded": "Ta to 1 N and 4 Ta; N to 1 Ta (×2)", "bonds_to_the_slab_Å": {"Ta1–N(s)": [2.16], "Ta1–Ta(s)": [2.79, 3.03, 3.25, 3.41], "N6–Ta(s)": [2.23], "N24–Ta(s)": [2.22]}, "own_bonds_Å": {"Ta1–N6": 2.24, "C2–N6": 1.49, "N6–C7": 1.49, "Ta1–N15": 2.0, "C11–N15": 1.46, "N15–C16": 1.45, "Ta1–N24": 2.18, "C20–N24": 1.48, "N24–C25": 1.49}, "bader_charge_e": 0.04, "bader_charges_e": {"Ta1": 1.65, "C2": 0.3, "N6": -1.2, "C7": 0.26, "C11": 0.33, "N15": -1.11, "C16": 0.34, "C20": 0.29, "N24": -1.19, "C25": 0.28}, "work_function_eV": {"clean": 4.27, "with_it": 3.48}, "d_band_centre_of_the_bonded_atoms_when_clean_eV": 0.9, "largest_move_of_a_slab_atom_Å": 0.2, "wavenumbers_cm-1": "51 65 82 88 98 110 127 137 142 159 171 178 190 203 218 239 265 270 274 282 285 297 301 320 342 405 432 486 489 525 866 887 928 989 1010 1032 1049 1068 1070 1082 1085 1107 1125 1126 1133 1186 1194 1228 1375 1382 1385 1400 1402 1405 1412 1414 1419 1421 1426 1429 1432 1436 1441 1443 1453 1460 2861 2869 2873 2884 2891 2906 2917 2922 2929 2938 2940 2950 2954 2974 2990 3021 3026 3053", "poses_and_their_eV_above_it_on_the_structures_mesh": [["Ta to 1 N and 4 Ta; N to 1 Ta (×2)", 0.0], ["Ta to 1 N and 4 Ta; N to 1 Ta (×2)", 0.19]], "structure_Å": "Ta1 0.00 0.00 1.35; C2 -1.77 2.35 2.60; H3 -1.67 2.04 3.65; H4 -0.91 2.95 2.31; H5 -2.67 2.97 2.51; N6 -1.89 1.14 1.73; C7 -2.93 0.28 2.35; H8 -3.86 0.86 2.50; H9 -3.16 -0.59 1.73; H10 -2.61 -0.07 3.36; C11 0.57 0.71 4.17; H12 1.34 0.18 4.77; H13 0.35 1.67 4.67; H14 -0.35 0.10 4.19; N15 1.04 0.90 2.80; C16 2.27 1.67 2.76; H17 3.07 1.17 3.33; H18 2.61 1.78 1.72; H19 2.12 2.68 3.20; C20 -0.40 -2.97 2.18; H21 -0.60 -2.75 3.24; H22 -0.09 -4.02 2.08; H23 -1.34 -2.85 1.62; N24 0.65 -2.06 1.66; C25 1.83 -2.19 2.55; H26 2.18 -3.23 2.55; H27 2.65 -1.55 2.19; H28 1.57 -1.90 3.58; Ta(s) 0.47 0.74 -1.29; Ta(s) -1.97 -1.68 -0.86; Ta(s) 1.30 -2.04 -0.46; Ta(s) -2.17 1.64 -0.43; N(s) 1.80 -0.08 0.16"}, "run_times": ["a search for a fragment's poses with the learned potential PET-MAD (196 atoms): 3,487 s on 16 vCPUs (Intel Xeon).", "relaxations with a learned potential, and not DFT (196 atoms): 41 s on one shared H100.", "rev-vdW-DF2 relaxation of a slab, 5 runs (168 to 196 atoms): 202 to 8,834 s each on 16 vCPUs (AMD EPYC, Intel Xeon).", "a run of the DFT code that needed more memory, 2 runs (168 to 196 atoms): 312 to 322 s each on 16 vCPUs (AMD EPYC).", "rev-vdW-DF2 single point on a slab, with a search for lower electronic states, 2 runs (168 to 196 atoms): 890 to 963 s each on 32 vCPUs (AMD EPYC).", "r²SCAN+rVV10 single point on a slab, with a search for lower electronic states, 2 runs (168 to 196 atoms): 613 to 1,000 s each on 16 vCPUs (AMD EPYC, Intel Xeon).", "optB88-vdW single point on a slab, with a search for lower electronic states, 2 runs (168 to 196 atoms): 386 to 496 s each on 16 vCPUs (Intel Xeon).", "RPBE single point on a slab, with a search for lower electronic states, 2 runs (168 to 196 atoms): 431 to 804 s each on 16 vCPUs (Intel Xeon).", "rev-vdW-DF2 single point on a slab, with a search for lower electronic states (168 atoms): 192 s on 16 vCPUs (AMD EPYC).", "rev-vdW-DF2 force constants of an adsorbate by finite differences in the DFT code, 5 runs (196 atoms): 4,040 to 9,031 s each on 16 vCPUs (AMD EPYC, Intel Xeon)."]}